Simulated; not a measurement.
{"fragment": "Rh", "formula": "Rh", "face": "MnP-type RhSi(011)", "about": "Part of a network of reactions for the thermal atomic layer deposition of RhSi on itself. The slab was cut from the crystal at rev-vdW-DF2's lattice (a = 5.570, b = 3.107, c = 6.393 Å), and is 7.0 Å thick, with its lowest 50% of atoms held and Si outermost. In rev-vdW-DF2 it had the lowest surface energy of 38 endings of 9 low-index faces that aren't polar, each in its smallest cell, at chemical potentials midway between those of the film's equilibria with its two neighbouring solids. In rev-vdW-DF2's tests of this slab with Cl, CO and an adatom, a finer k-mesh than the energies' moved an energy of adsorption by up to 0.02 eV (1.2%), and more held layers by 0.05 eV (3.8%), where the percentages are of those energies' mean size. The film is taken to be this form of the crystal, though it may grow in another, or be amorphous.", "method": "Plane-wave PAW DFT. rev-vdW-DF2 made the structures and vibrations, from starts that learned potentials proposed, and r²SCAN+rVV10, optB88-vdW and RPBE are single points on those structures. optB88-vdW is close kin to rev-vdW-DF2, so their agreement shows little, and RPBE has no dispersion, so it binds large fragments too weakly. A star marks what is adsorbed. Each fragment is alone in its cell on a clean face, where a film that grows is crowded and rough. Energies are electronic, with no zero-point energy unless they say so. The slab is Rh48Si48, with its lowest 48 atoms held, in a cell of 1.58 nm² by 22.5 Å, with a dipole correction. Its k-mesh is 2×2 shifted for structures and 2×2 shifted for energies, which are extrapolated from a Gaussian smearing of 0.2 eV. Each energy had a search for lower electronic states. rev-vdW-DF2's also tested for a magnet, and the other methods have spin only where it found one. Free molecules and solids were relaxed in rev-vdW-DF2 too, in cells and meshes of their own, and each method has one cutoff for them and the slab. Atoms count as bonded within 1.22 times the sum of their covalent radii plus 0.1 Å, and hollows of different stacking aren't told apart. Wavenumbers are with the slab held still, so by the reduced mass the stretch of a bond to one of its atoms is too low, by up to about half where that atom is much the lighter.", "search": "The learned potential PET-MAD relaxed 32 starts, which were made by docking it at random sites. Another learned potential relaxed 48 more starts. DFT relaxed 2 of the proposed structures.", "known_errors": ["Against 9 binding energies of H, O and small molecules on Ru, Rh and Ir, derived from measurements, the mean absolute error was 0.33 eV (29% of the mean size) in rev-vdW-DF2, 0.49 (43%) in r²SCAN+rVV10, 0.33 (29%) in optB88-vdW and 0.29 (25%) in RPBE. In rev-vdW-DF2, all of them were too strong. RPBE's error is mostly that of NH₃ and two alkanes, which it binds too weakly or not at all. In rev-vdW-DF2, 7 differences between them of over 0.2 eV (0.61 on average) were 25% off, and 100% had the right sign. So rev-vdW-DF2 missed our pass mark (0.2 eV and 25%, with differences under 50% off and 85% right in sign). Trends between faces are barely tested. No measured case had a halogen, a precursor or a large ligand, or was on Mo or a compound.", "A random 75 early fragments were searched again, about three times as hard and from another seed. In rev-vdW-DF2 that found a state over 0.1 eV lower (3% of a mean formation energy) in 6 of them, by at most 0.8 eV. The larger ones among them had had about 50 to 65 starts on PET-MAD, where later ones have 112."], "formation_energy_eV": {"reaction": "Rh(solid) → Rh*", "rev-vdW-DF2": 0.7, "r²SCAN+rVV10": 0.77, "optB88-vdW": 0.65, "RPBE": 0.54, "range": "0.23 eV, 35% of their mean size (0.12 eV without RPBE)", "signs": "agree"}, "in_rev-vdW-DF2": {"bonded": "Rh to 4 Rh and 2 Si", "bonds_to_the_slab_Å": {"Rh1–Si(s)": [2.22, 2.35], "Rh1–Rh(s)": [2.66, 2.76, 2.86, 2.92]}, "bader_charge_e": -0.63, "work_function_eV": {"clean": 4.84, "with_it": 4.74}, "d_band_centre_of_the_bonded_atoms_when_clean_eV": -2.06, "largest_move_of_a_slab_atom_Å": 0.32, "wavenumbers_cm-1": "124 147 190", "poses_and_their_eV_above_it_on_the_structures_mesh": [["Rh to 4 Rh and 2 Si", 0.0], ["Rh to 2 Rh and 2 Si", 0.33]], "structure_Å": "Rh1 0.00 0.00 0.87; Si(s) 0.14 -0.06 -1.48; Rh(s) 0.28 2.31 -0.80; Rh(s) 0.81 -2.28 -0.76; Rh(s) -1.84 -1.29 -0.57; Rh(s) 2.39 0.35 -0.47; Si(s) -1.77 1.21 0.27"}, "run_times": ["a search for a fragment's poses with the learned potential PET-MAD (97 atoms): 78 s on 16 vCPUs (AMD EPYC).", "relaxations with a learned potential, and not DFT (97 atoms): 4 s on one shared H100.", "rev-vdW-DF2 relaxation of a slab, 3 runs (96 to 97 atoms): 34 to 186 s each on 16 vCPUs (AMD EPYC).", "rev-vdW-DF2 single point on a slab, with a search for lower electronic states, 3 runs (96 to 97 atoms): 20 to 224 s each on 16 vCPUs (AMD EPYC).", "r²SCAN+rVV10 single point on a slab, with a search for lower electronic states, 2 runs (96 to 97 atoms): 98 to 124 s each on 16 vCPUs (AMD EPYC).", "optB88-vdW single point on a slab, with a search for lower electronic states, 2 runs (96 to 97 atoms): 34 to 38 s each on 16 vCPUs (AMD EPYC).", "RPBE single point on a slab, with a search for lower electronic states, 2 runs (96 to 97 atoms): 19 s each on 16 vCPUs (AMD EPYC).", "rev-vdW-DF2 force constants of an adsorbate by finite differences in the DFT code (97 atoms): 112 s on 16 vCPUs (AMD EPYC)."]}